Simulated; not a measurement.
{"property": "core-level binding energies and their shifts (XPS)", "surface": "α-cristobalite SiO₂(101) with 4.9 single silanols per nm²", "species": "What this step leaves on the surface.", "step": "Co-reactant's ligand exchange, on α-cristobalite SiO₂(101) with 4.9 single silanols per nm²: first Sb(NMe₂)₃ binds at O–H and loses NMe₂ as HNMe₂; and in this step H₂S replaces the grafted group's NMe₂ with SH, releasing HNMe₂", "equation": "O–Sb(NMe₂)₂* + H₂S → O–Sb(NMe₂)(SH)* + HNMe₂", "notation": "A star marks what is bound to the surface. The atoms before a grafted atom count the surface's hydrogens that its ligands have taken, and it may be bonded to more. NMe₂ is dimethylamido.", "molecules": ["Sb(NMe₂)₃, tris(dimethylamido)antimony", "H₂S, hydrogen sulfide", "HNMe₂, dimethylamine"], "structure_from": "r²SCAN+rVV10 in our DFT code relaxed it, after a search with a learned potential. In that functional the step's energy is -0.40 eV, where a negative one is downhill. That doesn't show that the step occurs, and the product may have lower forms.", "series": ["Core levels after a step on α-cristobalite SiO₂(101) with 4.9 single silanols per nm²: first M(NMe₂)₃ binds at O–H and loses NMe₂ as HNMe₂; and in this step H₂S replaces the grafted group's NMe₂ with SH, releasing HNMe₂, changing the central atom M", "Core levels after a step on α-cristobalite SiO₂(101) with 4.9 single silanols per nm²: first SbL₃ binds at O–H and loses L as HL; and in this step H₂S replaces the grafted group's L with SH, releasing HL, changing the ligand L", "Core levels after a step on α-cristobalite SiO₂(101) with 4.9 single silanols per nm²: first Sb(NMe₂)₃ binds at O–H and loses NMe₂ as HNMe₂; and in this step HY replaces the grafted group's NMe₂ with Y, releasing HNMe₂, changing the molecule HY"], "slab": "The slab was cut from the bulk crystal, with two sheets of tetrahedra. Its lowest layers are held at the bulk's places, and their cut bonds are capped with H. Its top was annealed with the learned potential PET-MAD-S 1.6, and r²SCAN+rVV10 then chose among several forms. Here its cell has 64 O, 32 Si, 22 H, Sb, 2 C, N and S in all, on 1.63 nm², which makes 0.61 of the added species per nm².", "definition": "A binding energy is the energy that takes one electron out of that atom's core shell, with the other electrons relaxed and the nuclei held, as in the main line of an X-ray photoelectron spectrum (XPS). It counts from the clean face's vacuum level, with the substrate's own lines held where they are on the clean face, as spectra are aligned in practice. A measured spectrum counts from the sample's Fermi level, and so lies several eV lower, so it's the distances between the lines here, the substrate's included, that compare with one. A shift is this line less the other, so that a positive one is a higher binding energy. Its initial-state part is the change in the depth of the shell's Kohn–Sham level without a hole, and its final-state part is the rest, which is negative where the hole is better screened. Satellites, multiplets and vibrations are left out.", "method": "Plane-wave PAW DFT in VASP 6.6.1, in r²SCAN, HSE06 and PBEsol, all on that one structure, with a cutoff of 450 eV, real-space projectors, Gaussian smearing of 0.05 eV, the Γ point, and the Coulomb kernel cut off across the vacuum. The PAW files are O, Si_GW, H, Sb_d_GW, C, N_GW and S_GW. Each energy is the difference of two self-consistent total energies, with and without the hole (ΔSCF). The hole is spherical and has no spin, and the rest of the core is frozen. The runs have no spin. The electron leaves the slab. Our own classical correction turns the thin slab, with a hole in every cell, into a thick solid with one hole. It treats the hole as a charge in a layered dielectric (after Komsa and Pasquarello, Phys. Rev. Lett. 110, 095505, 2013), whose permittivity is the slab's own answer to a field in r²SCAN. With a hole the bands' fillings are held, with few or no empty bands, so VASP's warnings of too few bands and of their order are expected. The energy is minimised until a step gains under 3 meV, or for at most 16 steps (twice, if those still gain over 30), in PBEsol from the ground state's orbitals, and then in each other functional from the last one's. That aims at the state which grows out of the ground state, though where the hole pulls an empty level down, electrons can drift into it. Charges are Bader's, from critic2, and count the hole's own. They're only a rough guide to a shift, since a hole makes its atom's basin swell, and the border between two atoms of one element moves easily. So a species' gain of Bader electrons overstates what the hole draws from the slab, most of all where its atom is bonded to the surface. A bond here is a distance within about 0.4 Å of the sum of two covalent radii.", "scale": "The calculation gives only differences, so each functional is made to match one measured line of each element, which no shift depends on: Sb 3d5/2 at 528.2 eV from the Fermi level in antimony (as given by the X-Ray Data Booklet), with HSE06 made to match r²SCAN on SbH3 gas instead; S 2p3/2 at 170.2 eV in H2S gas (as given by Jolly, 1980); N 1s at 405.52 eV in NH3 gas (as given by Jana and Herbert, 2023); C 1s at 290.84 eV in CH4 gas (as given by Wang and Chong, 2025); O 1s at 539.9 eV in H2O gas (as given by Ozaki et al., 2016); Si 2p3/2 at 107.1 eV in SiH4 gas (our estimate from the 107.3 eV that Ozaki et al., 2016 give for Si 2p, which we take for the doublet's centre). ", "known_errors": "Our lab check was on OH, water and small molecules on oxides, half of them on TiO₂. r²SCAN missed 14 measured shifts between two lines of one element in one sample by 0.30 eV on average, or 11% of their mean size (HSE06 by 0.31 eV and PBEsol by 0.29 eV), and by 1.1 at most, and had the right sign in 14 of the 14 of 0.2 eV or more. It missed 4 distances between lines of unlike elements by 0.34 eV on average, or 0.16% (HSE06 by 0.26 eV and PBEsol by 0.53 eV), and by 0.5 at most. That met our own marks. It had no case like this one, with such a species on this sort of substrate, so these values' errors may be larger. The scale of Sb is set in a metallic crystal, and carries over to other materials less well. On such scales r²SCAN's binding energies of gases were off from measurements by -0.1 to +0.1 eV for Sn, -1.2 to -0.3 eV for Ti, -1.1 to -0.3 eV for Cr, +0.3 to +0.4 eV for Fe and +0.2 to +0.9 eV for Co (at most 0.3%), and no other element was tested. A distance between such a line and another element's has that error too, and shifts between like compounds should be surer. On the molecules by which we chose the PAW files, r²SCAN's shifts differed on average from those of all-electron PySCF, whose whole core relaxes, by 0.01 eV for Sb (0%; 3 molecules; 0.03 eV in the final-state part alone), 0.29 eV for S (6%; 6 molecules; 0.05 eV in the final-state part alone), 0.04 eV for N (1%; 8 molecules; 0.02 eV in the final-state part alone), 0.05 eV for C (1%; 10 molecules; 0.03 eV in the final-state part alone), 0.03 eV for O (2%; 8 molecules; 0.05 eV in the final-state part alone) and 0.18 eV for Si (7%; 6 molecules; 0.11 eV in the final-state part alone). In tests on a few insulators and semiconductors, a line moved by 0.03 eV on average and 0.16 at most with the holes twice as far apart, at the same coverage (21 holes, in PBEsol); by 0.03 eV on average and 0.10 at most with a thicker slab (9 holes, in PBEsol); by 0.01 eV on average and 0.08 at most with a finer k-mesh (15 holes, in PBEsol); by 0.03 eV on average and 0.13 at most with a cutoff of 600 eV and exact projectors (9 holes, in r²SCAN). Between our thin slabs of one compound, the distance of the substrate's own lines from each other varies by up to about 0.4 eV (0.7 in SrTiO₃). No shift of a surface species from a free molecule was checked against measurements, and such a one also has the error of the face's vacuum level. The lines are for this coverage, and include the field of the species in the other cells. In three PBEsol tests outside metals, a quarter of the coverage moved a line by 0.14 to 0.37 eV, or 14 to 27% of the species' change to the vacuum level. A line also depends on its structure: bonds 0.02 Å shorter moved one molecule's Hf 4f by 0.22 eV.", "substrate": {"about": "Its own lines are of a hole on one atom near the clean slab's middle, which is only 4 Å under its outermost atoms, moved by their initial-state shifts to the mean of that element's atoms there.", "binding_energy_eV": {"Si 2p3/2": {"r²SCAN": 108.64, "HSE06": 108.69, "PBEsol": 108.4}, "O 1s": {"r²SCAN": 537.97, "HSE06": 537.95, "PBEsol": 537.94}}, "electronic_permittivity_in_the_slab's_middle_in_r²SCAN": 2.2, "change_of_the_vacuum_level_from_the_clean_face's_in_r²SCAN_eV": -0.47}, "lines": [{"line": "Sb 3d5/2", "atom": "Sb1", "which_is": "Sb in C2H7NSSb, bonded to N and S, and to O of the surface", "atoms_like_it_with_itself": 1, "bond_lengths_ang": {"N": [2.07], "S": [2.44], "surface O": [1.97]}, "height_over_the_clean_face's_outermost_heavy_atom_ang": 1.4, "doubt": "Its energy was slow to settle, probably as electrons drifted into a level that the hole pulls down. So every functional's value may include some or all of that transfer, and a measured line may be split, or lie higher. ", "binding_energy_eV": {"r²SCAN": 535.91, "HSE06": 536.03, "PBEsol": 535.85}, "shifts": [{"from": "free Sb(NMe2)3's Sb bonded to 3 N", "eV": {"r²SCAN": 1.22, "HSE06": 1.23, "PBEsol": 1.19}, "initial-state_part_in_r²SCAN_eV": 1.69, "final-state_part_in_r²SCAN_eV": -0.47}], "in_r²SCAN": {"bader_charge_without_and_with_the_hole_e": [1.61, 1.83], "species'_gain_of_bader_electrons_with_the_hole": 0.21, "correction_for_the_hole's_images_already_included_eV": 2.22}}, {"line": "S 2p3/2", "atom": "S2", "which_is": "S in C2H7NSSb, bonded to H and Sb", "atoms_like_it_with_itself": 1, "bond_lengths_ang": {"H": [1.34], "Sb": [2.44]}, "height_over_the_clean_face's_outermost_heavy_atom_ang": 2.5, "doubt": "Its energy was slow to settle, probably as electrons drifted into a level that the hole pulls down. So every functional's value may include some or all of that transfer, and a measured line may be split, or lie higher. ", "binding_energy_eV": {"r²SCAN": 168.49, "HSE06": 168.51, "PBEsol": 168.56}, "shifts": [{"from": "free H2S's S bonded to 2 H", "eV": {"r²SCAN": -1.71, "HSE06": -1.7, "PBEsol": -1.64}, "initial-state_part_in_r²SCAN_eV": 0.26, "final-state_part_in_r²SCAN_eV": -1.97}], "in_r²SCAN": {"bader_charge_without_and_with_the_hole_e": [-0.39, -0.23], "species'_gain_of_bader_electrons_with_the_hole": 0.14, "correction_for_the_hole's_images_already_included_eV": 2.26}}, {"line": "N 1s", "atom": "N3", "which_is": "N in C2H7NSSb, bonded to 2 C and Sb", "atoms_like_it_with_itself": 1, "bond_lengths_ang": {"C": [1.47, 1.47], "Sb": [2.07]}, "hydrogen_bonds": ["accepted from O, 1.76 Å from the H"], "height_over_the_clean_face's_outermost_heavy_atom_ang": 1.9, "doubt": "Its energy was slow to settle, probably as electrons drifted into a level that the hole pulls down. So every functional's value may include some or all of that transfer, and a measured line may be split, or lie higher. ", "binding_energy_eV": {"r²SCAN": 404.34, "HSE06": 404.39, "PBEsol": 404.53}, "shifts": [{"from": "free Sb(NMe2)3's N bonded to 2 C and Sb", "eV": {"r²SCAN": 1.03, "HSE06": 1.03, "PBEsol": 1.04}, "initial-state_part_in_r²SCAN_eV": 1.54, "final-state_part_in_r²SCAN_eV": -0.51}], "in_r²SCAN": {"bader_charge_without_and_with_the_hole_e": [-1.26, -1.18], "species'_gain_of_bader_electrons_with_the_hole": 0.14, "correction_for_the_hole's_images_already_included_eV": 2.25}}, {"line": "C 1s", "atom": "C4", "which_is": "C in C2H7NSSb, bonded to 3 H and N", "atoms_like_it_with_itself": 2, "bond_lengths_ang": {"H": [1.09, 1.09, 1.1], "N": [1.47]}, "height_over_the_clean_face's_outermost_heavy_atom_ang": 2.3, "doubt": "Its energy was slow to settle, probably as electrons drifted into a level that the hole pulls down. So every functional's value may include some or all of that transfer, and a measured line may be split, or lie higher. ", "binding_energy_eV": {"r²SCAN": 291.43, "HSE06": 291.45, "PBEsol": 291.46}, "shifts": [{"from": "free Sb(NMe2)3's C bonded to 3 H and N", "eV": {"r²SCAN": 0.53, "HSE06": 0.53, "PBEsol": 0.54}, "initial-state_part_in_r²SCAN_eV": 1.0, "final-state_part_in_r²SCAN_eV": -0.47}], "in_r²SCAN": {"bader_charge_without_and_with_the_hole_e": [0.35, -0.77], "species'_gain_of_bader_electrons_with_the_hole": 0.09, "correction_for_the_hole's_images_already_included_eV": 2.29}}, {"line": "O 1s", "atom": "O5", "which_is": "surface O bonded to Si, and to Sb of the species", "atoms_like_it_with_itself": 1, "bond_lengths_ang": {"Si": [1.61], "species Sb": [1.97]}, "height_over_the_clean_face's_outermost_heavy_atom_ang": -0.4, "doubt": "Its energy was slow to settle, probably as electrons drifted into a level that the hole pulls down. So every functional's value may include some or all of that transfer, and a measured line may be split, or lie higher. ", "binding_energy_eV": {"r²SCAN": 536.83, "HSE06": 536.8, "PBEsol": 536.89}, "shifts": [{"from": "the substrate's own line", "eV": {"r²SCAN": -1.14, "HSE06": -1.15, "PBEsol": -1.06}, "initial-state_part_in_r²SCAN_eV": -0.34, "final-state_part_in_r²SCAN_eV": -0.8}], "in_r²SCAN": {"bader_charge_without_and_with_the_hole_e": [-1.47, -0.86], "correction_for_the_hole's_images_already_included_eV": 2.11}}], "agreement_of_the_functionals": {"shifts_whose_sign_they_agree_on": 5, "shifts_whose_sign_they_disagree_on": 0, "their_mean_span": "0.05 eV, or 4% of the shifts' mean size"}, "clean_face's_top_atoms'_binding_energies_in_r²SCAN_eV": ["O bonded to H and Si, 0.3 Å deep: 538.52", "O bonded to 2 Si, 1.3 Å deep: 538.13", "O bonded to 2 Si, 1.9 Å deep: 538.04", "O bonded to 2 Si, 2.9 Å deep: 537.98"], "structure": {"about": "In Å, with z along the outward normal. The atoms with lines are numbered, and the rest of the species and the slab's nearest atoms follow.", "cell_ang": [[12.857, 0.0, 0.0], [-2.052, 12.692, 0.0], [0.0, 0.0, 22.0]], "atoms": ["Sb1 0.00 0.00 0.00", "S2 -2.08 -0.64 1.10", "N3 -0.15 2.01 0.46", "C4 1.13 2.58 0.94", "O5 -0.78 0.36 -1.77", "C -1.25 2.44 1.32", "H -1.27 3.53 1.35", "H -2.21 2.11 0.90", "H -1.17 2.06 2.35", "H 1.95 2.21 0.33", "H 1.33 2.34 1.99", "H 1.09 3.67 0.84", "H -1.79 -1.94 0.95", "Si -0.84 -0.37 -3.20", "H -0.63 3.03 -0.88", "O 2.84 0.54 -1.35", "O -0.25 0.67 -4.30", "O 0.02 -1.74 -3.21", "O -2.35 -0.82 -3.59", "O -1.11 3.78 -1.34", "H -3.24 3.48 -1.44", "H 3.04 -0.41 -1.31", "Si 0.54 2.08 -4.26", "O 1.71 2.09 -3.14", "O -3.66 1.39 -3.30", "Si 3.06 1.26 -2.80", "O -4.17 3.47 -1.71"]}, "run_times": ["the ground state of a slab in VASP, in PBEsol and then r²SCAN and then HSE06, with its answer to a field (123 atoms): 3,132 s on 16 vCPUs (Intel Xeon).", "a core hole of a slab in VASP, in PBEsol and then r²SCAN and then HSE06, 5 runs (123 atoms): 1,182 to 1,508 s each on 16 vCPUs (AMD EPYC, Intel Xeon)."]}